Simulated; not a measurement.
{"material": "amorphous Si₇₃Mg₂₇ oxynitride with 72% N", "family": "silicate glasses and oxynitrides", "design": {"base": "Si", "second": "Mg", "second_percent": 27, "third": null, "third_percent": 0, "fourth": null, "fourth_percent": 0, "nitrogen": 72}, "nominal_atomic_percent": {"Mg": 11.88, "N": 40.31, "O": 15.68, "Si": 32.13}, "method": "One cell of this glass, which learned potentials quenched from the melt and DFT then relaxed. One cell's values scatter about the glass's. Springs kept the hot anions from pairing. So fast a quench leaves more disorder than a real glass has, and the composition may really crystallise or unmix. VASP then calculated the cells in r²SCAN+rVV10 at one k-point, without spin. A cell counts as relaxed if no force is over 0.15 eV/Å. A learned potential proposes how the ions follow a strain or a field, and directions in which it slides are pinned. That can leave one cell's modulus a fifth too high. The moduli are Voigt's averages, an upper bound. Neighbours are counted within 1.32 times the cation's usual distance to its three nearest anions, and their means are over the cations. The mean bond length averages each kind of bond's median. The formation energy is from the elements' crystals and molecules, whose runs had their own cutoff and k-meshes, with no correction. The electrons' responses are plain r²SCAN's. The spectrum is of independent electrons on a finer mesh, with the empty bands raised by HSE06's shift. Tauc's line is fitted where α is 30,000 to 200,000 per cm, and no gap is given where it ends well below the cells' lowest transitions. The index is at 633 nm, from ε∞ in a finite field, with that spectrum's dispersion.", "check_against_measurements": {"summary": "Against measurements on dense films and bulk glasses of oxides and oxynitrides, this method's mean error, and its root-mean-square error in a change, were: density 1% low and 5% (45 cases); Young's modulus 18% low and 21% (29 cases); index 1% high and 3% (34 cases); dielectric constant κ 3% low and 37% (76 cases); Tauc gap 13% low and 23% (31 cases, and 1 with no value). Over amorphous materials of all sorts, they were 1% high and 2% for 50 bond lengths, and 1% high and 13% for 53 coordination numbers. No formation energy or thermal conductivity was compared.", "properties": {"density": {"bar": "met", "least_change_taken_as_resolved": "12%"}, "Young's modulus": {"bar": "missed, with an error in a change of 21% (23% among films), against a bar of 11% and 64% for predicting no change", "least_change_taken_as_resolved": "26%"}, "refractive index": {"bar": "missed, with an error in a change of 4.1% among films, against a bar of 3.5% and 19% for predicting no change", "least_change_taken_as_resolved": "7%"}, "dielectric constant κ": {"bar": "missed, with an error in a change of 37% (45% among films), against a bar of 15% and 90% for predicting no change", "least_change_taken_as_resolved": "57%"}, "Tauc gap": {"bar": "missed, with an error in a change of 23%, against a bar of 9% and 39% for predicting no change", "least_change_taken_as_resolved": "26%"}, "mean bond length": {"bar": "missed, with an error in a change of 2.7% among films, against a bar of 2% and 22% for predicting no change", "least_change_taken_as_resolved": "4%"}, "mean coordination number": {"bar": "missed, with an error in a change of 13% (15% among films), against a bar of 10% and 69% for predicting no change", "least_change_taken_as_resolved": "17%"}}}, "atoms_in_the_cell": {"Mg": 12, "N": 40, "O": 16, "Si": 32}, "density_g_per_cm3": 2.93, "youngs_modulus_gpa": 159.355, "mean_coordination": 4.136, "mean_bond_length_angstrom": 1.821, "formation_energy_ev_per_atom": -1.606, "static_dielectric_constant": 10.831, "refractive_index": 1.907, "tauc_gap_ev": 4.673, "bulk_modulus_gpa": 124.028, "shear_modulus_gpa": 61.964, "electronic_dielectric_constant": 3.542, "hse06_gap_between_levels_at_gamma_ev": 4.096, "failures": [], "structure_from_the_learned_potential": {"cubic_cell_side_angstrom": 10.434, "positions_angstrom": {"Mg": [[2.923, 9.428, 6.602], [1.174, 10.22, 4.19], [8.889, 3.447, 7.252], [5.332, 7.156, 0.793], [2.318, 6.566, 0.267], [2.12, 2.203, 2.546], [1.278, 4.795, 8.043], [6.23, 9.668, 6.218], [4.271, 4.545, 9.742], [5.116, 9.734, 9.217], [5.016, 0.498, 3.329], [9.2, 2.135, 1.706]], "N": [[0.317, 2.949, 6.442], [6.753, 9.972, 4.173], [9.074, 4.744, 10.025], [5.025, 5.158, 5.954], [4.527, 6.532, 9.136], [5.98, 7.015, 4.636], [2.62, 8.781, 4.269], [2.882, 0.527, 1.136], [9.346, 7.528, 9.186], [8.833, 8.516, 1.163], [7.45, 4.895, 4.649], [0.951, 9.369, 9.842], [7.62, 3.159, 2.451], [5.076, 4.331, 3.05], [3.444, 6.541, 3.623], [0.318, 8.303, 6.979], [9.878, 5.425, 7.404], [10.157, 0.95, 8.182], [6.489, 8.292, 9.83], [0.421, 3.102, 1.137], [7.21, 5.756, 8.757], [10.144, 5.886, 2.025], [7.979, 7.498, 3.339], [1.766, 6.917, 8.774], [6.252, 3.694, 0.144], [2.861, 8.188, 1.302], [5.151, 1.222, 9.696], [7.246, 6.133, 1.176], [7.575, 2.139, 8.264], [2.112, 0.855, 6.536], [3.247, 3.076, 0.464], [8.498, 10.137, 9.47], [8.076, 10.08, 6.764], [5.938, 7.841, 7.147], [8.721, 7.333, 5.892], [9.729, 9.805, 4.767], [3.342, 7.264, 6.413], [0.912, 6.314, 4.911], [9.934, 4.022, 4.022], [8.577, 2.057, 4.831]], "O": [[5.311, 3.549, 8.224], [5.137, 8.54, 2.597], [2.038, 4.491, 3.005], [4.541, 0.101, 6.008], [10.035, 0.675, 0.723], [5.19, 1.866, 1.864], [0.774, 9.571, 2.198], [4.143, 2.741, 5.996], [0.758, 1.682, 3.846], [1.312, 4.878, 10.222], [3.112, 4.53, 7.798], [3.369, 1.303, 4.011], [3.529, 8.978, 8.427], [8.734, 0.438, 2.686], [1.457, 2.689, 8.827], [3.837, 5.648, 1.146]], "Si": [[5.752, 5.127, 4.419], [3.43, 8.127, 2.89], [8.589, 6.925, 1.864], [6.065, 3.301, 1.879], [10.162, 0.109, 9.63], [8.93, 5.958, 8.718], [8.386, 0.326, 4.365], [6.097, 7.089, 8.642], [1.957, 9.569, 0.908], [7.749, 6.601, 4.767], [8.266, 3.553, 3.934], [9.293, 9.02, 6.174], [1.666, 3.178, 10.384], [4.06, 1.573, 0.527], [10.252, 6.691, 6.289], [0.544, 5.242, 3.516], [3.306, 7.362, 8.246], [8.397, 0.669, 8.05], [3.488, 1.312, 5.651], [7.378, 5.015, 10.367], [8.167, 8.589, 9.986], [0.535, 8.065, 8.721], [10.316, 2.553, 4.882], [10.324, 4.684, 0.74], [3.563, 5.146, 2.663], [5.027, 6.879, 6.141], [6.517, 8.398, 3.571], [2.447, 7.172, 4.911], [9.647, 9.855, 1.794], [1.011, 1.777, 7.422], [6.169, 2.474, 9.152], [4.346, 3.978, 6.979]]}}, "structure_relaxed_by_dft": {"cubic_cell_side_angstrom": 10.438, "positions_angstrom": {"Mg": [[2.942, 9.444, 6.617], [1.165, 10.222, 4.183], [8.897, 3.458, 7.27], [5.338, 7.149, 0.795], [2.329, 6.566, 0.265], [2.108, 2.21, 2.557], [1.287, 4.794, 8.059], [6.228, 9.677, 6.225], [4.284, 4.546, 9.745], [5.112, 9.732, 9.28], [5.024, 0.515, 3.363], [9.222, 2.135, 1.728]], "N": [[0.313, 2.952, 6.45], [6.753, 9.977, 4.165], [9.083, 4.741, 10.035], [5.01, 5.167, 5.953], [4.536, 6.54, 9.147], [5.968, 7.023, 4.638], [2.618, 8.788, 4.272], [2.878, 0.534, 1.123], [9.354, 7.532, 9.188], [8.849, 8.516, 1.165], [7.437, 4.893, 4.656], [0.946, 9.372, 9.848], [7.624, 3.167, 2.445], [5.072, 4.323, 3.051], [3.433, 6.542, 3.621], [0.316, 8.305, 6.97], [9.89, 5.423, 7.416], [10.17, 0.945, 8.188], [6.5, 8.292, 9.84], [0.441, 3.106, 1.147], [7.22, 5.762, 8.77], [10.149, 5.887, 2.03], [7.966, 7.492, 3.342], [1.768, 6.923, 8.775], [6.252, 3.697, 0.141], [2.858, 8.193, 1.297], [5.157, 1.227, 9.697], [7.25, 6.135, 1.177], [7.587, 2.143, 8.261], [2.12, 0.863, 6.545], [3.26, 3.086, 0.463], [8.504, 10.142, 9.474], [8.089, 10.082, 6.758], [5.951, 7.838, 7.144], [8.727, 7.322, 5.892], [9.716, 9.788, 4.739], [3.345, 7.284, 6.419], [0.916, 6.306, 4.92], [9.928, 4.027, 4.025], [8.573, 2.054, 4.816]], "O": [[5.329, 3.554, 8.216], [5.132, 8.53, 2.59], [2.036, 4.484, 3.019], [4.542, 0.103, 5.962], [10.039, 0.681, 0.728], [5.196, 1.86, 1.865], [0.783, 9.587, 2.199], [4.151, 2.744, 5.986], [0.739, 1.68, 3.847], [1.316, 4.882, 10.22], [3.117, 4.527, 7.809], [3.355, 1.319, 3.998], [3.544, 8.987, 8.437], [8.722, 0.441, 2.675], [1.463, 2.693, 8.831], [3.838, 5.651, 1.152]], "Si": [[5.741, 5.127, 4.421], [3.419, 8.127, 2.888], [8.591, 6.931, 1.87], [6.07, 3.301, 1.875], [10.167, 0.114, 9.641], [8.939, 5.958, 8.728], [8.38, 0.326, 4.353], [6.106, 7.097, 8.645], [1.96, 9.578, 0.902], [7.745, 6.596, 4.772], [8.262, 3.558, 3.934], [9.299, 9.015, 6.158], [1.678, 3.18, 10.388], [4.065, 1.579, 0.526], [10.256, 6.684, 6.296], [0.541, 5.244, 3.521], [3.311, 7.368, 8.258], [8.411, 0.667, 8.051], [3.478, 1.32, 5.64], [7.385, 5.014, 10.374], [8.178, 8.592, 9.993], [0.536, 8.07, 8.715], [10.311, 2.558, 4.89], [10.334, 4.68, 0.748], [3.561, 5.142, 2.669], [5.023, 6.888, 6.144], [6.509, 8.4, 3.572], [2.444, 7.179, 4.917], [9.654, 9.857, 1.803], [1.012, 1.783, 7.429], [6.179, 2.474, 9.15], [4.351, 3.979, 6.979]]}}, "run_times": ["melt and quench on the learned potential PET-MAD-S 1.6 (with VASP's single points, to correct its pressure), 6 runs (98 to 104 atoms): 3,144 to 5,983 s each on 4 vCPUs (AMD EPYC, Intel Xeon).", "r²SCAN+rVV10 relaxation in VASP, 6 runs (98 to 104 atoms): 207 to 386 s each on 16 vCPUs (AMD EPYC).", "r²SCAN response to a field in VASP, 4 runs (98 to 100 atoms): 572 to 1,251 s each on 16 vCPUs (AMD EPYC).", "r²SCAN+rVV10 force constants in VASP, 4 runs (98 to 100 atoms): 460 to 760 s each on 16 vCPUs (AMD EPYC).", "r²SCAN+rVV10 elastic constants in VASP, 6 runs (98 to 104 atoms): 649 to 1,289 s each on 16 vCPUs (AMD EPYC, Intel Xeon).", "HSE06 levels in VASP, 4 runs (98 to 100 atoms): 88 to 239 s each on 16 vCPUs (AMD EPYC).", "r²SCAN optical spectrum in VASP, 4 runs (98 to 100 atoms): 427 to 653 s each on 16 vCPUs (AMD EPYC)."]}